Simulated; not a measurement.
{"material": "amorphous SiO₂/largely crystalline HfO₂ with an oxide layer of Gd, at 10.9×10¹⁴ cations/cm²", "family": "thinner and thicker dipole layers between amorphous silica and largely crystalline hafnia", "design": {"dopant": "Gd", "codopant": null, "share": 50, "cations": 12}, "added_cations_1e14_per_cm2": {"Gd": 10.88}, "method": "Learned potentials made this structure. NEP89 quenched the two films, and PET-MAD relaxed them, and then, with every mass set to 25 u, melted the middle of the stack at 5000 K, held it at 3200 K for 4.5 ps, cooled it to 1400 K in 9 ps and then to 100 K, and relaxed it. r²SCAN in VASP at 420 eV (PAW, Γ point, dipole correction) then relaxed it for up to 12 steps, towards 0.12 eV/Å. Atoms tagged 0 stayed where the potentials put them, and those tagged 2 moved as one body. A threshold shift is the vacuum step of a blank, which is the same stack with a layer of HfO₂, less this stack's. The learned potential is poor for open 4f shells, so it melted Y in place of Gd, and only the DFT relaxation tells the two apart. There Gd is trivalent, with its 4f electrons held in the core, so their levels are left out of the gap. Our DFT code has no PAW file of Eu, Gd or Yb with 4f in the core, so VASP calculated these cells. The undoped ones are our DFT code's. The blank's layer has as many cations as this one. What HSE06 adds to the blank is taken from a blank with eight. No cell was tested for whether bonds still join the silica to the hafnia.", "check_against_measurements": "At this dose the method failed its check. With La, Al and Y, mean shifts from the blank were 0.37 V off, where predicting no shift gives 0.29, though the three came out in the measured order. From the stack with no layer, which wasn't the check's zero, they were 0.20 V off. The measured values were interpolated or scaled from other doses, and the other elements and quantities are unchecked at this one. Measured with Gd alone, in other stacks: about −0.35 V from a cap of unknown dose, though +0.11 V without the gate's silicon overlayer (Caraveo-Frescas et al., Applied Physics Letters, 2012).", "limits": "There is no silicon channel, gate metal or fixed charge, and the layer was put at the interface by hand. The potentials have no explicit long-range electrostatics. PET-MAD's energies favour large dipoles more than r²SCAN's do, so it probably exaggerates differences between layers. The slab's free faces can set its gap. The melt's height is fixed by an assumed volume for each oxide, which the added thickness mostly repeats.", "note": "This is one small glass. Its step scatters from glass to glass by 0.6 to 1.2 V, depending on the layer, so only the mean of many is a prediction. A state's shares are of its weight inside VASP's PAW spheres, and another division would give other shares.", "zero_of_the_shifts": "The blank only adds HfO₂ to HfO₂, which should shift nothing, yet its vacuum step lies 0.41 ± 0.05 V from that of the stack with no layer, for an unknown cause. So the zero of these shifts is unsure by about that much, and those from the blank were mostly more negative than the measured ones.", "threshold_shift_of_all_cells_V": {"mean": -0.701, "standard_error": 0.078, "cells": 128, "mean_from_the_stack_with_no_layer": -0.291}, "r2SCAN": {"vacuum_step_hafnia_less_silica_eV": -1.603, "slab_gap_eV": 3.825, "highest_filled_state_shares": {"Si": 0.01, "O": 0.93, "Hf": 0.0, "Gd": 0.06}, "lowest_empty_state_shares": {"Si": 0.0, "O": 0.19, "Hf": 0.79, "Gd": 0.02}, "threshold_shift_V": -0.002, "largest_force_left_eV_per_angstrom": 0.116, "dopants": {"Gd": {"effective_coordination_number": 5.45, "oxygen_bond_angstrom": 2.305, "share_of_its_oxygens_on_Si": 0.51, "share_of_its_oxygens_on_Hf": 0.49}}, "Si_O_Si_bridges": 38, "oxygens_on_one_Si": 20, "O_O_bonds": 0}, "structure_from_the_learned_potentials": {"cell_angstrom": [10.5, 10.5, 31.0], "elements": "Si Si Si O Si O Si O O O O Si Si Si Si O O Si O Si Si O O Si O Si O O Si O O Si O Si O Si Si O Si Si Si O O O O O O O O Si O O O O Si O O O O O O O O O O O O O O O O O O Hf Hf O O O O O O O O O Hf O O O O O O O O Hf O O O Hf O Hf O O Hf O Hf Hf Hf O O O Hf O O Hf Hf O O Hf O O Hf Hf O O O Hf Hf O O Hf Hf O Hf O O O O Hf Hf O O Hf O O O Gd O O Gd O Gd O Gd Gd O O Gd O Gd O Gd Gd O O O O Gd Gd O O O O Gd O", "tags": "101111000111011101011101101001101000010001110000010101001001000001010111211112112111222122212111221211221122222222112222112121111211212112121221111111111111111111111111111111", "positions_angstrom": [[9.934, 3.775, 14.076], [4.583, 10.281, 6.36], [4.341, 7.235, 10.656], [3.024, 0.673, 10.12], [1.378, 0.033, 13.105], [8.01, 3.842, 10.359], [7.96, 3.932, 8.746], [3.571, 0.845, 5.602], [2.392, 4.998, 7.864], [0.123, 4.194, 15.509], [5.754, 6.804, 9.955], [9.318, 7.967, 16.59], [2.43, 1.911, 6.119], [3.822, 10.262, 11.205], [2.118, 3.004, 13.426], [3.544, 3.128, 12.69], [4.439, 0.126, 7.963], [1.572, 5.025, 15.492], [9.932, 1.533, 7.618], [7.552, 2.119, 14.482], [9.55, 10.185, 11.103], [1.824, 1.456, 13.771], [4.771, 2.489, 9.141], [5.467, 5.997, 13.07], [4.313, 6.955, 12.343], [3.667, 1.329, 8.765], [3.174, 6.406, 9.962], [2.744, 3.464, 5.691], [8.448, 7.494, 6.917], [8.895, 6.861, 10.616], [6.813, 6.895, 13.371], [3.612, 7.319, 6.647], [2.506, 3.758, 14.881], [7.721, 10.218, 6.178], [0.664, 5.128, 5.998], [2.115, 6.365, 8.696], [6.062, 6.389, 8.386], [8.813, 4.9, 13.764], [2.249, 4.91, 6.239], [8.604, 1.15, 8.472], [9.87, 1.815, 6.015], [5.108, 0.532, 11.761], [10.346, 8.991, 10.317], [9.085, 6.352, 16.536], [9.361, 3.34, 5.677], [0.924, 1.578, 5.55], [7.606, 2.42, 8.287], [9.434, 7.773, 8.195], [8.337, 8.736, 5.876], [9.969, 7.545, 9.68], [4.711, 6.505, 7.525], [0.68, 3.676, 13.002], [7.852, 10.403, 7.791], [0.221, 0.365, 12.037], [9.651, 4.77, 6.421], [9.295, 4.494, 7.993], [0.73, 6.534, 9.477], [6.132, 10.405, 5.833], [3.072, 6.178, 5.591], [8.393, 8.647, 15.417], [4.128, 8.732, 6.061], [7.008, 7.414, 7.611], [8.808, 6.131, 6.086], [6.715, 4.896, 8.375], [2.352, 7.602, 7.657], [0.36, 8.408, 16.87], [8.712, 0.802, 5.435], [5.174, 5.374, 14.553], [2.51, 1.845, 7.746], [9.013, 0.779, 9.998], [0.155, 10.466, 19.952], [7.348, 0.575, 14.892], [8.575, 1.723, 25.491], [3.358, 6.826, 21.432], [9.048, 10.48, 21.179], [3.209, 3.737, 19.708], [5.84, 4.864, 11.996], [8.545, 3.474, 23.537], [5.525, 0.835, 17.148], [5.65, 8.782, 17.869], [0.891, 8.709, 25.565], [1.799, 5.582, 21.617], [0.615, 3.484, 20.732], [9.256, 3.997, 18.987], [4.7, 5.211, 24.021], [8.579, 8.715, 25.501], [8.542, 10.462, 23.545], [4.289, 0.099, 19.827], [5.82, 3.465, 23.725], [3.33, 1.716, 25.503], [8.548, 6.973, 23.536], [4.778, 2.014, 21.946], [0.575, 6.968, 23.736], [2.467, 3.344, 21.532], [5.604, 2.638, 19.155], [9.55, 5.296, 21.962], [3.331, 8.706, 25.491], [7.289, 6.964, 25.118], [2.166, 1.426, 21.419], [9.955, 5.219, 24.023], [3.589, 6.88, 19.36], [4.597, 8.485, 21.717], [7.284, 3.469, 25.117], [3.296, 6.945, 23.543], [7.402, 6.25, 21.746], [9.129, 3.399, 21.1], [9.955, 8.714, 24.034], [3.29, 10.468, 23.547], [3.291, 3.456, 23.538], [3.329, 5.202, 25.497], [9.956, 1.717, 24.03], [0.889, 1.717, 25.56], [0.886, 5.217, 25.555], [7.287, 10.466, 25.125], [5.497, 8.708, 19.868], [6.974, 9.909, 20.548], [0.568, 3.467, 23.739], [2.04, 10.463, 25.135], [6.14, 8.712, 25.549], [0.569, 10.464, 23.751], [5.851, 1.283, 20.591], [4.346, 9.636, 16.546], [6.134, 5.216, 25.547], [9.131, 2.366, 14.127], [8.576, 5.223, 25.488], [0.196, 6.962, 21.23], [3.796, 1.945, 18.016], [4.712, 5.341, 21.794], [8.697, 7.17, 20.636], [2.039, 6.959, 25.128], [1.975, 7.459, 17.984], [1.837, 8.28, 21.33], [4.699, 1.716, 24.027], [9.888, 8.809, 21.963], [6.137, 1.722, 25.55], [9.752, 1.646, 21.982], [7.31, 4.556, 20.785], [4.707, 8.71, 24.025], [2.148, 10.15, 20.626], [5.815, 10.466, 23.741], [8.956, 1.041, 17.533], [2.039, 3.463, 25.126], [5.821, 6.961, 23.727], [7.888, 1.821, 20.324], [8.344, 9.708, 12.052], [0.654, 0.246, 17.681], [2.148, 9.331, 18.74], [8.516, 8.394, 17.965], [7.451, 10.128, 16.974], [1.729, 6.231, 14.479], [7.631, 2.805, 18.042], [1.691, 2.082, 18.228], [2.798, 8.054, 14.166], [5.178, 4.889, 19.435], [1.833, 5.462, 17.042], [4.199, 8.821, 10.552], [7.37, 5.475, 15.489], [6.817, 5.04, 17.737], [4.742, 3.246, 14.874], [6.418, 2.543, 13.408], [7.035, 9.263, 13.615], [1.022, 4.076, 18.692], [3.091, 8.024, 16.41], [2.735, 9.856, 12.385], [0.479, 6.543, 19.25], [6.304, 6.872, 20.083], [5.355, 2.693, 11.255], [8.414, 6.204, 18.718], [7.187, 3.192, 15.729], [2.96, 0.541, 16.716], [4.234, 3.452, 16.948], [1.151, 9.437, 14.237], [8.013, 5.436, 11.745], [4.91, 9.187, 14.713]]}, "structure_after_r2SCAN": {"cell_angstrom": [10.5, 10.5, 31.0], "elements": "Si Si Si O Si O Si O O O O Si Si Si Si O O Si O Si Si O O Si O Si O O Si O O Si O Si O Si Si O Si Si Si O O O O O O O O Si O O O O Si O O O O O O O O O O O O O O O O O O Hf Hf O O O O O O O O O Hf O O O O O O O O Hf O O O Hf O Hf O O Hf O Hf Hf Hf O O O Hf O O Hf Hf O O Hf O O Hf Hf O O O Hf Hf O O Hf Hf O Hf O O O O Hf Hf O O Hf O O O Gd O O Gd O Gd O Gd Gd O O Gd O Gd O Gd Gd O O O O Gd Gd O O O O Gd O", "tags": "101111000111011101011101101001101000010001110000010101001001000001010111211112112111222122212111221211221122222222112222112121111211212112121221111111111111111111111111111111", "positions_angstrom": [[10.06, 3.762, 13.986], [4.583, 10.281, 6.36], [4.339, 7.241, 10.628], [3.068, 0.696, 10.142], [1.409, 0.136, 13.068], [7.997, 3.804, 10.354], [7.96, 3.932, 8.746], [3.571, 0.845, 5.602], [2.392, 4.998, 7.864], [0.273, 4.146, 15.423], [5.763, 6.838, 9.94], [9.35, 7.922, 16.346], [2.43, 1.911, 6.119], [3.863, 10.262, 11.206], [2.224, 3.077, 13.26], [3.648, 3.096, 12.522], [4.439, 0.126, 7.963], [1.666, 5.075, 15.33], [9.932, 1.533, 7.618], [7.691, 2.11, 14.319], [9.63, 10.214, 11.044], [1.901, 1.554, 13.688], [4.771, 2.489, 9.141], [5.431, 5.942, 12.977], [4.298, 6.952, 12.3], [3.667, 1.329, 8.765], [3.18, 6.396, 9.945], [2.744, 3.464, 5.691], [8.448, 7.494, 6.917], [8.917, 6.931, 10.625], [6.78, 6.844, 13.287], [3.612, 7.319, 6.647], [2.636, 3.871, 14.682], [7.721, 10.218, 6.178], [0.664, 5.128, 5.998], [2.115, 6.365, 8.696], [6.062, 6.389, 8.386], [8.919, 4.863, 13.693], [2.249, 4.91, 6.239], [8.604, 1.15, 8.472], [9.87, 1.815, 6.015], [5.201, 0.432, 11.782], [10.439, 9.024, 10.264], [9.16, 6.301, 16.342], [9.361, 3.34, 5.677], [0.924, 1.578, 5.55], [7.606, 2.42, 8.287], [9.434, 7.773, 8.195], [8.337, 8.736, 5.876], [9.998, 7.576, 9.668], [4.711, 6.505, 7.525], [0.767, 3.725, 12.862], [7.852, 10.403, 7.791], [0.269, 0.429, 11.978], [9.651, 4.77, 6.421], [9.295, 4.494, 7.993], [0.732, 6.534, 9.479], [6.132, 10.405, 5.833], [3.072, 6.178, 5.591], [8.402, 8.573, 15.179], [4.128, 8.732, 6.061], [7.008, 7.414, 7.611], [8.808, 6.131, 6.086], [6.715, 4.896, 8.375], [2.352, 7.602, 7.657], [0.387, 8.37, 16.633], [8.712, 0.802, 5.435], [5.155, 5.26, 14.424], [2.51, 1.845, 7.746], [9.05, 0.812, 9.981], [0.096, 10.508, 19.681], [7.412, 0.567, 14.682], [8.481, 1.796, 25.21], [3.284, 6.909, 21.185], [8.991, 10.549, 20.899], [3.142, 3.791, 19.434], [5.824, 4.875, 11.856], [8.45, 3.547, 23.255], [5.537, 0.926, 16.939], [5.622, 8.845, 17.681], [0.796, 8.782, 25.283], [1.726, 5.676, 21.353], [0.569, 3.567, 20.48], [9.211, 3.978, 18.752], [4.605, 5.284, 23.739], [8.484, 8.789, 25.219], [8.448, 10.536, 23.263], [4.246, 0.17, 19.558], [5.725, 3.538, 23.443], [3.235, 1.789, 25.222], [8.453, 7.047, 23.254], [4.714, 2.068, 21.694], [0.48, 7.041, 23.454], [2.41, 3.441, 21.258], [5.54, 2.665, 18.987], [9.487, 5.358, 21.69], [3.236, 8.78, 25.21], [7.194, 7.038, 24.836], [2.137, 1.522, 21.106], [9.861, 5.293, 23.741], [3.581, 7.007, 19.135], [4.514, 8.565, 21.49], [7.189, 3.542, 24.836], [3.201, 7.018, 23.262], [7.389, 6.312, 21.49], [9.093, 3.457, 20.833], [9.861, 8.788, 23.752], [3.195, 10.541, 23.265], [3.196, 3.529, 23.256], [3.234, 5.276, 25.216], [9.861, 1.79, 23.748], [0.794, 1.791, 25.278], [0.791, 5.29, 25.274], [7.192, 10.54, 24.844], [5.431, 8.752, 19.657], [6.92, 9.941, 20.298], [0.473, 3.54, 23.457], [1.945, 10.536, 24.853], [6.045, 8.786, 25.267], [0.474, 10.538, 23.47], [5.8, 1.304, 20.381], [4.312, 9.714, 16.401], [6.04, 5.289, 25.265], [9.294, 2.331, 14.063], [8.481, 5.297, 25.206], [0.153, 7.048, 20.979], [3.763, 1.993, 17.87], [4.563, 5.373, 21.535], [8.664, 7.257, 20.409], [1.944, 7.032, 24.846], [1.956, 7.509, 17.796], [1.768, 8.364, 21.036], [4.604, 1.79, 23.745], [9.824, 8.898, 21.706], [6.042, 1.795, 25.268], [9.705, 1.706, 21.708], [7.288, 4.64, 20.487], [4.612, 8.784, 23.743], [2.052, 10.244, 20.333], [5.72, 10.539, 23.459], [8.936, 1.04, 17.3], [1.945, 3.536, 24.844], [5.726, 7.034, 23.445], [7.823, 1.858, 20.12], [8.413, 9.703, 11.94], [0.634, 0.274, 17.307], [2.136, 9.417, 18.459], [8.546, 8.369, 17.719], [7.439, 10.086, 16.75], [1.654, 6.279, 14.305], [7.548, 2.777, 17.83], [1.672, 2.059, 18.045], [2.756, 8.11, 14.057], [5.117, 4.954, 19.143], [1.943, 5.543, 16.863], [4.167, 8.82, 10.524], [7.375, 5.493, 15.31], [6.783, 5.065, 17.497], [4.817, 3.073, 14.776], [6.623, 2.577, 13.209], [6.958, 9.287, 13.379], [0.961, 4.074, 18.386], [3.107, 8.078, 16.25], [2.744, 9.904, 12.367], [0.452, 6.599, 19.015], [6.253, 6.947, 19.897], [5.541, 2.686, 11.153], [8.415, 6.195, 18.512], [7.249, 3.165, 15.549], [2.994, 0.676, 16.458], [4.242, 3.502, 16.816], [1.146, 9.594, 14.245], [8.045, 5.442, 11.718], [4.906, 9.276, 14.601]]}, "run_times": ["melt and quench of 2 cells with the learned potential PET-MAD, 64 runs (174 atoms): 2,160 to 6,438 s each on 4 vCPUs (AMD EPYC, Intel Xeon).", "r²SCAN relaxation in VASP, 128 runs (174 atoms): 1,332 to 7,507 s each on 16 vCPUs (AMD EPYC, Intel Xeon).", "HSE06 single point in VASP, 4 runs (174 atoms): 1,498 to 1,744 s each on 16 vCPUs (AMD EPYC)."]}